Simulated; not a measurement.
{"formula": "C11H11ClN2O6S", "space_group": "P-1", "property": "electric field gradients and quadrupole couplings", "method": {"name": "r²SCAN+rVV10", "program": "dft", "known_error": "In our tests on 74 crystals, 83 quadrupole couplings of various elements lay typically 10% from the measured ones, and within 25% four times in five, though small ones can be far off."}, "notes": ["The gradients are for atoms at rest. Vzz is the tensor's principal value of largest size. A coupling is the size of eQVzz/h, for the isotope's tabulated quadrupole moment Q (Stone, IAEA, INDC(NDS)-0833, 2021). A site's number counts its element's sites in the structure's order.", "Our tests had no ²H, and no ¹⁴N in a molecule. Where water or a CH₃, NH₃ or NH₄ group turns, a measured coupling is an average, and can be far smaller.", "The remaining notes are on the crystal's structure and ground state.", "In a crystal of molecules, the gap in r²SCAN+rVV10 was typically 35 to 45% narrower than by G₀W₀ in our tests."], "caution": "Some of these results are doubtful; see the notes after them.", "structure": {"cell": {"a": 5.465, "b": 7.503, "c": 15.888, "alpha": 81.82, "beta": 80.71, "gamma": 76.01}, "sites": [["C", "2i", -0.0288, 0.2358, 0.4663], ["C", "2i", 0.0896, 0.6897, 0.0684], ["C", "2i", 0.0861, 0.9199, 0.1603], ["C", "2i", 0.154, 0.7555, 0.6718], ["C", "2i", 0.1756, 0.8164, 0.5844], ["C", "2i", 0.1478, 0.9845, 0.8643], ["C", "2i", 0.1451, 0.2138, 0.9549], ["C", "2i", 0.1538, 0.4069, 0.3451], ["C", "2i", 0.141, 0.3477, 0.431], ["C", "2i", 0.2034, 0.755, 0.1263], ["C", "2i", 0.2664, 0.0502, 0.9207], ["H", "2i", -0.0475, 0.1913, 0.5345], ["H", "2i", 0.0188, 0.3998, 0.2324], ["H", "2i", 0.1838, 0.5616, 0.0419], ["H", "2i", 0.1752, 0.9705, 0.2056], ["H", "2i", 0.2328, 0.2656, 1], ["H", "2i", 0.3086, 0.9024, 0.5584], ["H", "2i", 0.273, 0.4979, 0.3121], ["H", "2i", 0.2568, 0.3908, 0.4699], ["H", "2i", 0.4155, 0.8908, 0.6941], ["H", "2i", 0.3848, 0.6785, 0.145], ["H", "2i", 0.4503, 0.9733, 0.9369], ["O", "2i", 0.1339, 0.6387, 0.8592], ["O", "2i", 0.1642, 0.212, 0.6525], ["O", "2i", 0.4028, 0.9372, 0.3458], ["O", "2i", 0.4127, 0.3125, 0.7378], ["O", "2i", 0.5145, 0.6306, 0.4132], ["O", "2i", 0.447, 0.2788, 0.1538], ["N", "2i", 0.009, 0.3541, 0.2963], ["N", "2i", 0.3038, 0.8005, 0.7232], ["S", "2i", 0.2936, 0.768, 0.8292], ["Cl", "2i", 0.413, 0.2415, 0.6579]], "relaxed_in": "r²SCAN+rVV10", "starting_structure": "a measured one from the Crystallography Open Database"}, "values": {"sites": {"C1": {"Vzz_1e21_V_per_m2": 4.55, "asymmetry": 0.13}, "C2": {"Vzz_1e21_V_per_m2": 3.57, "asymmetry": 0.05}, "C3": {"Vzz_1e21_V_per_m2": 3.09, "asymmetry": 0.23}, "C4": {"Vzz_1e21_V_per_m2": -2.61, "asymmetry": 0.26}, "C5": {"Vzz_1e21_V_per_m2": 1.94, "asymmetry": 0.69}, "C6": {"Vzz_1e21_V_per_m2": -2.24, "asymmetry": 0.45}, "C7": {"Vzz_1e21_V_per_m2": 2.94, "asymmetry": 0.1}, "C8": {"Vzz_1e21_V_per_m2": -3.73, "asymmetry": 0.57}, "C9": {"Vzz_1e21_V_per_m2": 2.73, "asymmetry": 0.28}, "C10": {"Vzz_1e21_V_per_m2": 3.17, "asymmetry": 0.13}, "C11": {"Vzz_1e21_V_per_m2": 3.08, "asymmetry": 0.26}, "H1": {"Vzz_1e21_V_per_m2": 2.77, "asymmetry": 0.02, "isotope": "2H", "quadrupole_coupling_size_MHz": 0.192, "highest_NQR_line_MHz": 0.145}, "H2": {"Vzz_1e21_V_per_m2": 3.05, "asymmetry": 0.17, "isotope": "2H", "quadrupole_coupling_size_MHz": 0.211, "highest_NQR_line_MHz": 0.167}, "H3": {"Vzz_1e21_V_per_m2": 2.9, "asymmetry": 0.05, "isotope": "2H", "quadrupole_coupling_size_MHz": 0.201, "highest_NQR_line_MHz": 0.153}, "H4": {"Vzz_1e21_V_per_m2": 2.81, "asymmetry": 0.07, "isotope": "2H", "quadrupole_coupling_size_MHz": 0.194, "highest_NQR_line_MHz": 0.149}, "H5": {"Vzz_1e21_V_per_m2": 2.86, "asymmetry": 0.07, "isotope": "2H", "quadrupole_coupling_size_MHz": 0.198, "highest_NQR_line_MHz": 0.152}, "H6": {"Vzz_1e21_V_per_m2": 2.88, "asymmetry": 0.09, "isotope": "2H", "quadrupole_coupling_size_MHz": 0.199, "highest_NQR_line_MHz": 0.154}, "H7": {"Vzz_1e21_V_per_m2": 2.75, "asymmetry": 0.08, "isotope": "2H", "quadrupole_coupling_size_MHz": 0.19, "highest_NQR_line_MHz": 0.146}, "H8": {"Vzz_1e21_V_per_m2": 2.78, "asymmetry": 0.05, "isotope": "2H", "quadrupole_coupling_size_MHz": 0.192, "highest_NQR_line_MHz": 0.147}, "H9": {"Vzz_1e21_V_per_m2": 2.7, "asymmetry": 0.24, "isotope": "2H", "quadrupole_coupling_size_MHz": 0.187, "highest_NQR_line_MHz": 0.151}, "H10": {"Vzz_1e21_V_per_m2": 2.85, "asymmetry": 0.04, "isotope": "2H", "quadrupole_coupling_size_MHz": 0.197, "highest_NQR_line_MHz": 0.15}, "H11": {"Vzz_1e21_V_per_m2": 2.89, "asymmetry": 0.06, "isotope": "2H", "quadrupole_coupling_size_MHz": 0.2, "highest_NQR_line_MHz": 0.153}, "O1": {"Vzz_1e21_V_per_m2": 11.7, "asymmetry": 0.19, "isotope": "17O", "quadrupole_coupling_size_MHz": 7.27, "highest_NQR_line_MHz": 2.17}, "O2": {"Vzz_1e21_V_per_m2": 19.5, "asymmetry": 0.01, "isotope": "17O", "quadrupole_coupling_size_MHz": 12.1, "highest_NQR_line_MHz": 3.62}, "O3": {"Vzz_1e21_V_per_m2": 19.9, "asymmetry": 0.06, "isotope": "17O", "quadrupole_coupling_size_MHz": 12.3, "highest_NQR_line_MHz": 3.69}, "O4": {"Vzz_1e21_V_per_m2": 19.5, "asymmetry": 0.02, "isotope": "17O", "quadrupole_coupling_size_MHz": 12.0, "highest_NQR_line_MHz": 3.61}, "O5": {"Vzz_1e21_V_per_m2": 19.3, "asymmetry": 0.03, "isotope": "17O", "quadrupole_coupling_size_MHz": 12.0, "highest_NQR_line_MHz": 3.59}, "O6": {"Vzz_1e21_V_per_m2": 11.3, "asymmetry": 0.25, "isotope": "17O", "quadrupole_coupling_size_MHz": 6.98, "highest_NQR_line_MHz": 2.07}, "N1": {"Vzz_1e21_V_per_m2": -3.45, "asymmetry": 0.94, "isotope": "14N", "quadrupole_coupling_size_MHz": 1.7, "highest_NQR_line_MHz": 1.68}, "N2": {"Vzz_1e21_V_per_m2": -9.13, "asymmetry": 0.47, "isotope": "14N", "quadrupole_coupling_size_MHz": 4.51, "highest_NQR_line_MHz": 3.91}, "S": {"Vzz_1e21_V_per_m2": 7.41, "asymmetry": 0.2, "isotope": "33S", "quadrupole_coupling_size_MHz": 12.4, "highest_NQR_line_MHz": 6.26}, "Cl": {"Vzz_1e21_V_per_m2": 0.94, "asymmetry": 0.08, "Vzz_axis": "towards a neighbouring O", "isotope": "35Cl", "quadrupole_coupling_size_MHz": 1.86, "highest_NQR_line_MHz": 0.932}}}, "ground_state": {"method": "r²SCAN+rVV10", "program": "dft", "energy_above_hull_meV_per_atom": 489, "magnetic_order": "none"}, "notes_on_the_results": {"notes": ["By Löwdin's projections, Cl's p orbital along the axis of Vzz holds 1.02 electrons, and the two across it 1.01 each on average. These counts move charge from anions to cations, so they compare only between sites with like neighbours, and to about 0.03 electron. In our tests an imbalance of under 0.2 electron followed the gradient poorly.", "Where the asymmetry is near 1, Vzz's sign and axis say little.", "The remaining notes are on the crystal's structure and ground state.", "The crystal's relaxation moved far from the starting structure.", "Its volume ends 6% smaller than in the measured structure from which it began. The calculation leaves out thermal and zero-point expansion."]}, "run_times": {"this_property": ["r²SCAN+rVV10 single point with electric field gradients (64 atoms, 80 k-points): 46 s on 16 vCPUs (Intel Xeon).", "r²SCAN+rVV10 single point (64 atoms, 80 k-points): 70 s on 16 vCPUs (Intel Xeon).", "Together these used 31 vCPU-minutes."]}}